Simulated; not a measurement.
{"formula": "CaPd6In", "space_group": "P-6m2", "property": "plasma frequency and Fermi velocity", "method": {"name": "r²SCAN", "program": "The DFT code and BoltzTraP2 26.3.1", "known_error": "In our tests on 28 metals, its plasma frequencies missed the measured ones by 13% in the median and were mostly too high, most of all in the magnets Fe and FeSn, at 1.7 and 2.6 times the measured."}, "notes": ["BoltzTraP2 interpolated the bands from 840 irreducible k-points. The sums over the Fermi surface are at 300 K, without spin–orbit coupling. The plasma frequency is Drude's, unscreened. All electrons are taken to have one mean free path λ, which isn't calculated. Correlations that make electrons heavier are left out."], "values": {"plasma_frequency_eV": 3.71, "rms_fermi_velocity_1e5_m_per_s": 3.54, "resistivity_times_mean_free_path_1e-16_ohm_m2": 15.1, "lowest_plasma_frequency_eV": 3.53, "highest_plasma_frequency_eV": 4.04, "resistivity_times_mean_free_path_along_best_axis_1e-16_ohm_m2": 11.7, "resistivity_times_mean_free_path_along_worst_axis_1e-16_ohm_m2": 17.5}, "structure": {"cell": {"a": 5.76, "c": 4.608}, "sites": [["Ca", "1a", 0, 0, 0], ["Pd", "3j", 0.5005, 0.4995, 0], ["Pd", "3k", 0.8277, 0.1723, 0.5], ["In", "1d", "1/3", "2/3", 0.5]], "relaxed_in": "r²SCAN", "starting_structure": "a calculated one from the Alexandria database"}, "ground_state": {"method": "r²SCAN", "program": "dft", "energy_above_hull_meV_per_atom": 52, "magnetic_order": "none"}, "notes_on_the_results": {"notes": ["The plasma frequency is 3.53 eV in the ab plane and 4.04 along c, with a root mean square of 3.71. On their own k-mesh, these sums have 0.69 states per eV and atom at the Fermi level.", "The resistivity times λ is 17.5 × 10⁻¹⁶ Ω m² in the ab plane and 11.7 along c, with a harmonic mean of 15.1."]}, "run_times": {"this_property": ["r²SCAN single point with band energies, 2 runs (8 atoms, 441 k-points): 19 s (bands at 60 k-points) and 30 s (bands at 152 k-points) on 4 vCPUs (AMD EPYC).", "r²SCAN single point with band energies, 5 runs (8 atoms, 441 k-points): from 17 s (bands at 320 k-points) to 24 s (bands at 840 k-points) on 16 vCPUs (AMD EPYC), summing to 99 s.", "BoltzTraP2, band interpolation and Boltzmann transport, 4 runs (8 atoms): from 6 s (6 bands, 60 irreducible k-points) to 14 s (8 bands, 840 irreducible k-points) on 4 vCPUs (AMD EPYC), summing to 34 s.", "Together these used 32 vCPU-minutes."]}}